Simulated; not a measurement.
{"material": "P4/nmm TaMoN(001) on P-3m1 Sb₂Te(0001)", "family": "joints between two conductors", "design": {"substrate": "Sb2Te", "film": "TaMoN", "fit": 1}, "method": "One abrupt interface between two stoichiometric slabs in vacuum, at 0 K, with the film strained to the substrate. Indices are on the axes of each space group's standard setting. Each crystal was relaxed beforehand in r²SCAN+rVV10 in VASP. The learned potential PET-MAD ranked its faces and endings, and with D3 chose the arrangement, and but for magnetic metals and some other magnets set the film's thinning and inner displacements and each slab's far face, which DFT holds as they are. r²SCAN+rVV10 in our DFT code (PAW, 480 eV, dipole correction) relaxed up to 6 Å on each side of the interface, and the same atoms of each slab alone, for up to three pairs of endings. The values are those of the pair with the highest work of separation less the cost of its two cuts, which is the potential's less what the bare slabs gain in DFT.", "check_against_measurements": {"summary": "The works were compared with published values for 30 pairs. The 6 pairs of solid elements, whose values rest on estimated surface energies, were 0.27 J/m² off (root mean square), but the 24 of a metal on a carbide, nitride or boride, mostly measured as liquid drops and then raised by 28% (the median by which the solid metals' calculated surface energies exceed their liquids' measured surface tensions), were 1.3 J/m² too high on average, and their differences hardly beat predicting none (1.15 against 1.26 J/m²). The work functions of 41 faces, nearly all of elements, were 0.31 eV off, and 0.11 eV too low on average. Works between other compounds, and the distance, are unchecked. About a fifth of the library was added after this comparison: most of its magnets, ordered alloys and semimetals, every crystal of over 24 atoms, and those with Pr, Nd or a noble gas.", "properties": {"work of separation": {"bar": "missed, with an error in a change of 1.18 J/m², against a bar of 0.45 and 1.44 for predicting no change", "least_change_taken_as_resolved": "1.45 J/m²"}, "contact potential": {"bar": "missed, with an error in a change of 0.41 eV, against a bar of 0.30 and 0.82 for predicting no change", "least_change_taken_as_resolved": "0.45 eV"}}}, "warnings": ["Nothing tests how far the two crystals would react in time, or whether this interface could be grown. Other faces, endings or oxygen contents can give very different values."], "caution": "Some of these results are doubtful; see the notes after them.", "substrate": {"formula": "Sb2Te", "space_group": "P-3m1", "lattice_lengths_A": [4.316, 4.316, 17.768], "face": "(0001)", "cells_in_the_ending": 1, "outer_planes_before_relaxing": "Sb, Sb at 1.5 Å", "on_the_relaxed_bare_face": "each element's outermost atom lies at a depth of 0.0 Å for Sb and 7.9 Å for Te", "bare_work_function_eV": 4.35}, "film": {"formula": "TaMoN", "space_group": "P4/nmm", "lattice_lengths_A": [3.072, 3.072, 7.81], "face": "(001)", "cells_in_the_ending": 1, "outer_planes_before_relaxing": "N, Ta at 0.3 Å, Mo at 2.2 Å", "on_the_relaxed_bare_face": "each element's outermost atom lies at a depth of 0.0 Å for N, 0.4 Å for Ta and 2.2 Å for Mo", "note": "The lattice lengths are the unstrained crystal's, and the bare levels the strained film's.", "bare_work_function_eV": 2.81}, "fit": "5 cells of TaMoN(001) on 3 of Sb₂Te(0001), with [110] along [11-20], in 48.4 Å² and 87 atoms; the film is strained by +3.2% and −0.7% in the plane and −0.6% along its normal", "values": {"work_of_separation_J_per_m2": 0.97, "shortest_distance_across_A": 2.88, "contact_potential_eV": -1.54}, "standard_errors": {"contact_potential_eV": 0.07}, "definitions": {"work_of_separation_J_per_m2": "The energy to part the interface into two relaxed slabs, with the film still strained.", "shortest_distance_across_A": "The shortest distance between an atom of the substrate and one of the film.", "contact_potential_eV": "The film's work function less the substrate's, on the bare faces that join.", "standard_errors": "Rough allowances for tied endings, a field in a slab, charge in r²SCAN's bands or a semimetal's gap on the k-mesh. They aren't statistical, and leave out the method's own error."}, "search": ["the learned potential PET-MAD, with D3's dispersion, relaxed 32 placings of 2 pairs of endings, and has a work of separation of 0.84 J/m² for this one", "Sb₂Te ends, before relaxing and in one cell of its face, in Sb, Sb at 1.5 Å", "TaMoN ends, before relaxing and in one cell of its face, in N, Ta at 0.3 Å, Mo at 2.2 Å"], "other_endings": ["in the same DFT with Sb₂Te ending in Te, Sb at 1.7 Å, which ranks 0.17 J/m² behind: contact potential −1.59 eV and work of separation 0.80 J/m², with a bare work function of 4.40 eV for Sb₂Te and N–Te nearest across (its joined cell's furthest atom, of Te, moved 0.39 Å)"], "bonding": "shortest distance across 2.88 Å (Ta–Sb, the film's atom first); contacts within 1.17 times their covalent radii and 0.7 Å of both atoms' shortest: Ta–Sb 8.3 per nm² at 2.88–3.11 Å", "structure": {"cell_A": [[4.316, 0.0, 0.0], [-2.158, 11.213, 0.0], [0.0, 0.0, 44.8]], "symbols": "Te Sb Te Sb Te Sb Sb Sb Sb Te Sb Te Sb Te Sb Sb Sb Sb Te Sb Te Sb Te Sb Sb Sb Sb N Ta Mo Mo Ta N N Ta Mo Mo Ta N N Ta Mo Mo Ta N N Ta Mo Mo Ta N N Ta Mo Mo Ta N N Ta Mo Mo Ta N N Ta Mo Mo Ta N N Ta Mo Mo Ta N N Ta Mo Mo Ta N N Ta Mo Mo Ta N", "substrate_atoms": 27, "positions_from_the_learned_potential_A": [[0.0, 2.49, 6.74], [2.16, 1.25, 8.42], [0.0, 0.0, 10.38], [0.0, 2.49, 12.3], [2.16, 1.25, 13.99], [0.0, 0.0, 16.54], [-0.0, 2.49, 18.02], [2.16, 1.29, 20.2], [-0.0, 0.33, 21.87], [2.16, 6.23, 6.74], [0.0, 4.99, 8.42], [2.16, 3.74, 10.38], [2.16, 6.23, 12.3], [0.0, 4.98, 13.99], [2.16, 3.74, 16.54], [2.16, 6.27, 18.08], [-0.01, 4.89, 20.16], [2.15, 3.74, 21.71], [0.0, 9.97, 6.74], [2.16, 8.73, 8.42], [0.0, 7.48, 10.38], [0.0, 9.97, 12.3], [2.16, 8.72, 13.99], [0.0, 7.48, 16.54], [0.0, 9.96, 18.09], [2.16, 8.67, 20.65], [0.0, 7.14, 21.88], [-0.02, 1.68, 38.06], [-0.02, 3.92, 37.69], [-0.02, 1.68, 35.88], [-0.02, 3.92, 34.41], [-0.02, 1.68, 32.58], [-0.02, 3.92, 32.25], [-0.02, 1.68, 30.34], [-0.02, 3.92, 30.01], [-0.02, 1.7, 28.18], [-0.02, 3.92, 26.66], [-0.01, 1.65, 24.77], [-0.01, 3.93, 24.49], [-0.02, 6.16, 38.06], [-0.02, 8.4, 37.69], [-0.02, 6.16, 35.88], [-0.02, 8.4, 34.41], [-0.02, 6.17, 32.58], [-0.02, 8.41, 32.25], [-0.02, 6.17, 30.34], [-0.02, 8.41, 30.01], [-0.02, 6.14, 28.18], [-0.02, 8.39, 26.75], [-0.01, 6.22, 24.78], [-0.01, 8.47, 24.6], [2.14, 3.92, 38.06], [2.14, 6.16, 37.69], [2.14, 3.92, 35.88], [2.14, 6.16, 34.41], [2.14, 3.92, 32.58], [2.14, 6.17, 32.25], [2.14, 3.92, 30.34], [2.14, 6.17, 30.01], [2.14, 3.92, 28.17], [2.14, 6.14, 26.69], [2.14, 3.91, 24.72], [2.14, 6.19, 24.53], [-0.02, 10.65, 38.06], [2.14, 1.68, 37.69], [-0.02, 10.65, 35.88], [2.14, 1.68, 34.41], [-0.02, 10.65, 32.58], [2.14, 1.68, 32.25], [-0.02, 10.65, 30.34], [2.14, 1.68, 30.01], [-0.02, 10.66, 28.19], [2.14, 1.7, 26.69], [-0.01, 10.66, 24.93], [2.14, 1.65, 24.53], [2.14, 8.4, 38.06], [2.14, 10.65, 37.69], [2.14, 8.4, 35.88], [2.14, 10.65, 34.41], [2.14, 8.41, 32.58], [2.14, 10.65, 32.25], [2.14, 8.41, 30.34], [2.14, 10.65, 30.01], [2.14, 8.39, 28.19], [2.14, 10.66, 26.75], [2.14, 8.41, 24.91], [2.14, 10.59, 24.63]], "relaxed_positions_A": [[0.0, 2.49, 6.74], [2.16, 1.25, 8.42], [0.0, 0.0, 10.38], [0.0, 2.49, 12.3], [2.16, 1.25, 13.99], [0.0, 0.0, 16.54], [0.0, 2.48, 18.04], [2.21, 1.31, 20.33], [0.06, 0.65, 22.08], [2.16, 6.23, 6.74], [0.0, 4.99, 8.42], [2.16, 3.74, 10.38], [2.16, 6.23, 12.3], [0.0, 4.98, 13.99], [2.16, 3.74, 16.54], [2.15, 6.24, 18.07], [-0.0, 4.89, 20.14], [2.14, 3.76, 21.74], [0.0, 9.97, 6.74], [2.16, 8.73, 8.42], [0.0, 7.48, 10.38], [0.0, 9.97, 12.3], [2.16, 8.72, 13.99], [0.0, 7.48, 16.54], [0.0, 9.95, 18.09], [2.13, 8.69, 21.78], [-0.03, 6.87, 22.09], [-0.02, 1.68, 38.16], [-0.02, 3.93, 37.79], [-0.02, 1.68, 35.98], [-0.03, 3.93, 34.51], [-0.02, 1.69, 32.68], [-0.02, 3.93, 32.34], [-0.02, 1.69, 30.44], [-0.02, 3.93, 30.1], [-0.02, 1.7, 28.27], [-0.02, 3.93, 26.76], [-0.02, 1.69, 24.86], [-0.02, 3.93, 24.61], [-0.02, 6.17, 38.16], [-0.02, 8.41, 37.79], [-0.02, 6.17, 35.98], [-0.03, 8.41, 34.51], [-0.02, 6.17, 32.68], [-0.02, 8.42, 32.34], [-0.02, 6.17, 30.44], [-0.02, 8.42, 30.1], [-0.02, 6.17, 28.27], [-0.02, 8.41, 26.8], [-0.02, 6.18, 24.89], [-0.02, 8.45, 24.67], [2.13, 3.93, 38.16], [2.13, 6.17, 37.79], [2.13, 3.93, 35.98], [2.13, 6.17, 34.51], [2.14, 3.93, 32.68], [2.14, 6.17, 32.34], [2.14, 3.93, 30.44], [2.14, 6.18, 30.1], [2.14, 3.93, 28.26], [2.14, 6.17, 26.78], [2.14, 3.93, 24.85], [2.14, 6.18, 24.65], [-0.02, 10.65, 38.16], [2.13, 1.69, 37.79], [-0.02, 10.65, 35.98], [2.13, 1.68, 34.51], [-0.02, 10.66, 32.68], [2.14, 1.69, 32.34], [-0.02, 10.66, 30.44], [2.14, 1.69, 30.1], [-0.02, 10.66, 28.27], [2.14, 1.7, 26.78], [-0.02, 10.66, 25.0], [2.14, 1.67, 24.63], [2.13, 8.41, 38.16], [2.13, 10.66, 37.79], [2.13, 8.41, 35.98], [2.13, 10.65, 34.51], [2.14, 8.42, 32.68], [2.14, 10.66, 32.34], [2.14, 8.42, 30.44], [2.14, 10.66, 30.1], [2.14, 8.41, 28.28], [2.14, 10.66, 26.82], [2.14, 8.44, 24.85], [2.13, 10.65, 24.71]], "largest_force_eV_per_A": 0.024}, "notes_on_the_results": {"warnings": ["Sb₂Te has few states at its Fermi level, which its faces, strain or doping can therefore move, and it's calculated without spin–orbit coupling. On this k-mesh its slab shows a gap of 0.14 eV, within which that level is unsure, and the standard errors allow half of it.", "The joined cell has rearranged, moving an atom of Sb in Sb₂Te by 1.4 Å, and another search could end elsewhere."]}, "run_times": ["structure search with the learned potential PET-MAD and D3 (87 atoms): 167 s on 16 vCPUs (AMD EPYC).", "r²SCAN+rVV10 relaxation of a slab in our DFT code, 5 runs (27 to 87 atoms): 37 to 327 s each on 16 vCPUs (AMD EPYC, Intel Xeon).", "r²SCAN+rVV10 single point of a slab in our DFT code, 2 runs (87 atoms): 230 to 271 s each on 60 vCPUs (AMD EPYC).", "r²SCAN+rVV10 single point of a slab in our DFT code, 3 runs (27 to 60 atoms): 92 to 180 s each on 16 vCPUs (AMD EPYC, Intel Xeon)."]}